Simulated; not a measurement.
{"formula": "Ca2NiSi", "space_group": "Amm2", "property": "plasma frequency and Fermi velocity", "method": {"name": "r²SCAN", "program": "The DFT code and BoltzTraP2 26.3.1", "known_error": "In our tests on 28 metals, its plasma frequencies missed the measured ones by 13% in the median and were mostly too high, most of all in the magnets Fe and FeSn, at 1.7 and 2.6 times the measured."}, "notes": ["BoltzTraP2 interpolated the bands from 2376 irreducible k-points. The sums over the Fermi surface are at 300 K, without spin–orbit coupling. The plasma frequency is Drude's, unscreened. All electrons are taken to have one mean free path λ, which isn't calculated. Correlations that make electrons heavier are left out."], "caution": "The crystal's structure or ground state is in some doubt; see the notes after the results.", "structure": {"cell": {"a": 4.261, "b": 4.597, "c": 9.598}, "sites": [["Ca", "2a", 0, 0, 0], ["Ca", "2b", 0.5, 0, 0.2984], ["Ni", "2a", 0, 0, 0.6811], ["Si", "2b", 0.5, 0, 0.6151]], "relaxed_in": "r²SCAN", "starting_structure": "a calculated one from the Alexandria database"}, "values": {"plasma_frequency_eV": 2.71, "rms_fermi_velocity_1e5_m_per_s": 4.17, "resistivity_times_mean_free_path_1e-16_ohm_m2": 29.8, "lowest_plasma_frequency_eV": 1.47, "highest_plasma_frequency_eV": 4.07, "resistivity_times_mean_free_path_along_best_axis_1e-16_ohm_m2": 13.8, "resistivity_times_mean_free_path_along_worst_axis_1e-16_ohm_m2": 110}, "ground_state": {"method": "r²SCAN", "program": "dft", "energy_above_hull_meV_per_atom": 73, "magnetic_order": "none"}, "notes_on_the_results": {"notes": ["The plasma frequency is 4.07 eV along a, 1.83 along b and 1.47 along c, with a root mean square of 2.71. On their own k-mesh, these sums have 0.38 states per eV and atom at the Fermi level.", "The resistivity times λ is 13.8 × 10⁻¹⁶ Ω m² along a, 51.6 along b and 110 along c, with a harmonic mean of 29.8.", "The remaining notes are on the crystal's structure and ground state.", "Another structure of this formula, one from Alexandria in space group R3m, lies 54 meV per atom below the crystal."]}, "run_times": {"this_property": ["r²SCAN single point with band energies, 5 runs (4 atoms, 504 k-points): from 14 s (bands at 150 k-points) to 30 s (bands at 320 k-points) on 4 vCPUs, summing to 1.9 min.", "r²SCAN single point with band energies, 2 runs (4 atoms, 504 k-points): 11 s (bands at 872 k-points) and 15 s (bands at 2,376 k-points) on 16 vCPUs (AMD EPYC).", "BoltzTraP2, band interpolation and Boltzmann transport, 4 runs (4 atoms, 4 bands): from 4 s (150 irreducible k-points) to 34 s (2,376 irreducible k-points) on 4 vCPUs (AMD EPYC), summing to 49 s.", "Together these used 18 vCPU-minutes."]}}